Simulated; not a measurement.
{"material": "amorphous La₀.₈Ti₀.₂O₁.₃₇N₀.₁₅ on 4H-SiC", "family": "amorphous insulators on GaN and silicon carbide", "design": {"channel": "4H-SiC", "host": "La", "guest": "Ti", "share": 0.2, "nitrogen": 0.1}, "what": "one periodic stack of amorphous La₀.₈Ti₀.₂O₁.₃₇N₀.₁₅ and 4H-SiC(0001), with two interfaces", "formula": "La28Ti7C120H24N6O59Si120", "method": "Quenched from the melt with the learned potential PET-MAD, and partly relaxed in r²SCAN with the channel's inner planes held. The barriers use this stack's line-up, HSE06 edges for the channel, and dielectric-dependent PBE0 edges for the vibrating glass. The channel is two mirrored halves, whose backs are capped with hydrogen and face each other across a gap.", "check_against_measurements": {"summary": "Barriers for holes were compared with 18 photoemission values from three groups, mostly of simple oxides on GaN. A change of insulator within one group's values was 0.63 eV off, against 1.03 eV for predicting no change, but among the metal oxides alone it was hardly better than predicting no change. Barriers for electrons failed the same check (1.6 eV off, no better than no change), and oxynitrides, the interface's own dipole and the other properties are unchecked.", "properties": {"barrier for holes": {"bar": "missed, with an error in a change of 0.63 eV, where 0.5 was allowed and predicting no change gives 1.03", "least_change_taken_as_resolved": "0.65 eV"}}, "failed": {"barrier for electrons": "an error in a change of 1.63 eV, against a bar of 0.50 and 1.60 for predicting no change"}}, "known_limit": "Against 12 measured cases on GaN and SiC, ten of this method's conduction edges were within about 0.8 eV, as often high as low. MgO's was about 3 eV too low, and that of an oxide of Al and Ti 1.5 eV too high. So a change in the barrier for electrons between insulators was no better than predicting none.", "caveats": ["By our own rule, a cell is partly crystallised if its cations' strongest Bragg peak is over half a perfect crystal's. Glassy ones have 0.15 to 0.4 of it, and some lie between.", "The hybrid's gaps of these glasses can miss those of real films by about 2 eV either way. Silica's is 9.9 eV against a measured 8.9 (Afanas'ev and Stesmans, 2000), and MgO's barriers on GaN are 2.3 eV for holes and 0.1 for electrons, against a measured 1.2 and 2.8 (Supardan and colleagues, 2019)."], "quench_ps": 13.8, "partly_crystallised": false, "strongest_bragg_peak_of_the_cations": 0.395, "barriers_ev": {"electrons": -0.025, "holes": 1.275}, "r2scan_gap_at_one_k_point_ev": 1.507, "largest_force_left_ev_angstrom": 0.437, "structure_from_learned_potential": {"lattice_angstrom": [[9.228, 5.328, 0.0], [-9.228, 5.328, 0.0], [0.0, 0.0, 46.145]], "sites_fractional": [["Si", 0.9961, 0.4994, 0.5962], ["Si", 0.1615, 0.8357, 0.5938], ["Si", 0.9976, 0.9999, 0.5907], ["Si", 0.1672, 0.3358, 0.595], ["Si", 0.3318, 0.6681, 0.5938], ["Si", 0.3349, 0.1648, 0.5949], ["Si", 0.501, 0.4987, 0.5935], ["Si", 0.6664, 0.8344, 0.5946], ["Si", 0.4983, 0.9993, 0.5949], ["Si", 0.6618, 0.3289, 0.5941], ["Si", 0.8307, 0.6672, 0.5936], ["Si", 0.8329, 0.167, 0.5941], ["C", 0.1626, 0.6667, 0.5811], ["C", 0.3318, 0.9986, 0.5802], ["C", 0.168, 0.1678, 0.5812], ["C", 0.3334, 0.5007, 0.5804], ["C", 0.5003, 0.8341, 0.5805], ["C", 0.4978, 0.3311, 0.5798], ["C", 0.6659, 0.6686, 0.5801], ["C", 0.831, 0.9999, 0.5796], ["C", 0.6653, 0.1653, 0.5801], ["C", 0.8302, 0.4988, 0.5812], ["C", 0.9962, 0.8325, 0.579], ["C", 0.9999, 0.3351, 0.5808], ["Si", 0.1656, 0.6663, 0.54], ["Si", 0.3335, 0.9998, 0.5396], ["Si", 0.1671, 0.167, 0.5396], ["Si", 0.3332, 0.5001, 0.5397], ["Si", 0.5003, 0.8336, 0.5397], ["Si", 0.4995, 0.3326, 0.5394], ["Si", 0.6664, 0.6672, 0.5394], ["Si", 0.8327, 0.9997, 0.539], ["Si", 0.6662, 0.1664, 0.5396], ["Si", 0.8329, 0.4994, 0.5399], ["Si", 0.9993, 0.8332, 0.5387], ["Si", 0.0, 0.3343, 0.54], ["C", 0.1667, 0.5, 0.5258], ["C", 0.3333, 0.8333, 0.5258], ["C", 0.1667, 1.0, 0.5258], ["C", 0.3333, 0.3333, 0.5258], ["C", 0.5, 0.6667, 0.5258], ["C", 0.5, 0.1667, 0.5258], ["C", 0.6667, 0.5, 0.5258], ["C", 0.8333, 0.8333, 0.5258], ["C", 0.6667, 1.0, 0.5258], ["C", 0.8333, 0.3333, 0.5258], ["C", 0.0, 0.6667, 0.5258], ["C", 0.0, 0.1667, 0.5258], ["Si", 0.1667, 0.5, 0.4847], ["Si", 0.3333, 0.8333, 0.4847], ["Si", 0.1667, 1.0, 0.4847], ["Si", 0.3333, 0.3333, 0.4847], ["Si", 0.5, 0.6667, 0.4847], ["Si", 0.5, 0.1667, 0.4847], ["Si", 0.6667, 0.5, 0.4847], ["Si", 0.8333, 0.8333, 0.4847], ["Si", 0.6667, 1.0, 0.4847], ["Si", 0.8333, 0.3333, 0.4847], ["Si", 0.0, 0.6667, 0.4847], ["Si", 0.0, 0.1667, 0.4847], ["C", 0.1667, 0.6667, 0.4711], ["C", 0.3333, 0.0, 0.4711], ["C", 0.1667, 0.1667, 0.4711], ["C", 0.3333, 0.5, 0.4711], ["C", 0.5, 0.8333, 0.4711], ["C", 0.5, 0.3333, 0.4711], ["C", 0.6667, 0.6667, 0.4711], ["C", 0.8333, 0.0, 0.4711], ["C", 0.6667, 0.1667, 0.4711], ["C", 0.8333, 0.5, 0.4711], ["C", 0.0, 0.8333, 0.4711], ["C", 0.0, 0.3333, 0.4711], ["Si", 0.1667, 0.6667, 0.4302], ["Si", 0.3333, 0.0, 0.4302], ["Si", 0.1667, 0.1667, 0.4302], ["Si", 0.3333, 0.5, 0.4302], ["Si", 0.5, 0.8333, 0.4302], ["Si", 0.5, 0.3333, 0.4302], ["Si", 0.6667, 0.6667, 0.4302], ["Si", 0.8333, 0.0, 0.4302], ["Si", 0.6667, 0.1667, 0.4302], ["Si", 0.8333, 0.5, 0.4302], ["Si", 0.0, 0.8333, 0.4302], ["Si", 0.0, 0.3333, 0.4302], ["C", 1.0, 0.5, 0.4167], ["C", 0.1667, 0.8333, 0.4167], ["C", 0.0, 0.0, 0.4167], ["C", 0.1667, 0.3333, 0.4167], ["C", 0.3333, 0.6667, 0.4167], ["C", 0.3333, 0.1667, 0.4167], ["C", 0.5, 0.5, 0.4167], ["C", 0.6667, 0.8333, 0.4167], ["C", 0.5, 1.0, 0.4167], ["C", 0.6667, 0.3333, 0.4167], ["C", 0.8333, 0.6667, 0.4167], ["C", 0.8333, 0.1667, 0.4167], ["Si", 1.0, 0.5, 0.3756], ["Si", 0.1667, 0.8333, 0.3756], ["Si", 0.0, 0.0, 0.3756], ["Si", 0.1667, 0.3333, 0.3756], ["Si", 0.3333, 0.6667, 0.3756], ["Si", 0.3333, 0.1667, 0.3756], ["Si", 0.5, 0.5, 0.3756], ["Si", 0.6667, 0.8333, 0.3756], ["Si", 0.5, 1.0, 0.3756], ["Si", 0.6667, 0.3333, 0.3756], ["Si", 0.8333, 0.6667, 0.3756], ["Si", 0.8333, 0.1667, 0.3756], ["C", 0.1667, 0.6667, 0.3619], ["C", 0.3333, 0.0, 0.3619], ["C", 0.1667, 0.1667, 0.3619], ["C", 0.3333, 0.5, 0.3619], ["C", 0.5, 0.8333, 0.3619], ["C", 0.5, 0.3333, 0.3619], ["C", 0.6667, 0.6667, 0.3619], ["C", 0.8333, 0.0, 0.3619], ["C", 0.6667, 0.1667, 0.3619], ["C", 0.8333, 0.5, 0.3619], ["C", 0.0, 0.8333, 0.3619], ["C", 0.0, 0.3333, 0.3619], ["H", 0.1667, 0.6667, 0.3388], ["H", 0.3333, 0.0, 0.3388], ["H", 0.1667, 0.1667, 0.3388], ["H", 0.3333, 0.5, 0.3388], ["H", 0.5, 0.8333, 0.3388], ["H", 0.5, 0.3333, 0.3388], ["H", 0.6667, 0.6667, 0.3388], ["H", 0.8333, 0.0, 0.3388], ["H", 0.6667, 0.1667, 0.3388], ["H", 0.8333, 0.5, 0.3388], ["H", 0.0, 0.8333, 0.3388], ["H", 0.0, 0.3333, 0.3388], ["Si", 0.9965, 0.5017, 0.9997], ["Si", 0.1713, 0.8297, 0.9999], ["Si", 0.9984, 0.0068, 0.9992], ["Si", 0.1662, 0.3388, 0.9961], ["Si", 0.3412, 0.6691, 0.9992], ["Si", 0.3277, 0.1618, 0.9985], ["Si", 0.5009, 0.5024, 0.9993], ["Si", 0.6679, 0.8383, 0.0066], ["Si", 0.498, 0.0006, 0.0002], ["Si", 0.6646, 0.3348, 0.9994], ["Si", 0.8355, 0.6795, 0.9968], ["Si", 0.8274, 0.1691, 0.9998], ["C", 0.1694, 0.664, 0.0135], ["C", 0.3323, 0.9998, 0.0138], ["C", 0.1659, 0.1712, 0.0124], ["C", 0.3344, 0.5008, 0.0129], ["C", 0.4994, 0.8363, 0.0149], ["C", 0.4964, 0.3326, 0.0124], ["C", 0.6666, 0.6684, 0.014], ["C", 0.8348, 0.006, 0.0146], ["C", 0.6635, 0.1686, 0.0141], ["C", 0.8308, 0.506, 0.0125], ["C", 0.0042, 0.8392, 0.0123], ["C", 0.9978, 0.3343, 0.0126], ["Si", 0.1671, 0.6658, 0.0543], ["Si", 0.3329, 0.0003, 0.0544], ["Si", 0.1668, 0.1678, 0.0536], ["Si", 0.3328, 0.4994, 0.0539], ["Si", 0.4994, 0.8335, 0.0555], ["Si", 0.4989, 0.3329, 0.0539], ["Si", 0.6668, 0.6663, 0.0549], ["Si", 0.8341, 0.0014, 0.0553], ["Si", 0.6662, 0.1675, 0.0546], ["Si", 0.8329, 0.5015, 0.0537], ["Si", 0.001, 0.8343, 0.0537], ["Si", 0.0, 0.3336, 0.0538], ["C", 0.1667, 0.5, 0.0681], ["C", 0.3333, 0.8333, 0.0681], ["C", 0.1667, 1.0, 0.0681], ["C", 0.3333, 0.3333, 0.0681], ["C", 0.5, 0.6667, 0.0681], ["C", 0.5, 0.1667, 0.0681], ["C", 0.6667, 0.5, 0.0681], ["C", 0.8333, 0.8333, 0.0681], ["C", 0.6667, 1.0, 0.0681], ["C", 0.8333, 0.3333, 0.0681], ["C", 0.0, 0.6667, 0.0681], ["C", 0.0, 0.1667, 0.0681], ["Si", 0.1667, 0.5, 0.1091], ["Si", 0.3333, 0.8333, 0.1091], ["Si", 0.1667, 1.0, 0.1091], ["Si", 0.3333, 0.3333, 0.1091], ["Si", 0.5, 0.6667, 0.1091], ["Si", 0.5, 0.1667, 0.1091], ["Si", 0.6667, 0.5, 0.1091], ["Si", 0.8333, 0.8333, 0.1091], ["Si", 0.6667, 1.0, 0.1091], ["Si", 0.8333, 0.3333, 0.1091], ["Si", 0.0, 0.6667, 0.1091], ["Si", 0.0, 0.1667, 0.1091], ["C", 0.1667, 0.6667, 0.1228], ["C", 0.3333, 0.0, 0.1228], ["C", 0.1667, 0.1667, 0.1228], ["C", 0.3333, 0.5, 0.1228], ["C", 0.5, 0.8333, 0.1228], ["C", 0.5, 0.3333, 0.1228], ["C", 0.6667, 0.6667, 0.1228], ["C", 0.8333, 0.0, 0.1228], ["C", 0.6667, 0.1667, 0.1228], ["C", 0.8333, 0.5, 0.1228], ["C", 0.0, 0.8333, 0.1228], ["C", 0.0, 0.3333, 0.1228], ["Si", 0.1667, 0.6667, 0.1637], ["Si", 0.3333, 0.0, 0.1637], ["Si", 0.1667, 0.1667, 0.1637], ["Si", 0.3333, 0.5, 0.1637], ["Si", 0.5, 0.8333, 0.1637], ["Si", 0.5, 0.3333, 0.1637], ["Si", 0.6667, 0.6667, 0.1637], ["Si", 0.8333, 0.0, 0.1637], ["Si", 0.6667, 0.1667, 0.1637], ["Si", 0.8333, 0.5, 0.1637], ["Si", 0.0, 0.8333, 0.1637], ["Si", 0.0, 0.3333, 0.1637], ["C", 1.0, 0.5, 0.1772], ["C", 0.1667, 0.8333, 0.1772], ["C", 0.0, 0.0, 0.1772], ["C", 0.1667, 0.3333, 0.1772], ["C", 0.3333, 0.6667, 0.1772], ["C", 0.3333, 0.1667, 0.1772], ["C", 0.5, 0.5, 0.1772], ["C", 0.6667, 0.8333, 0.1772], ["C", 0.5, 1.0, 0.1772], ["C", 0.6667, 0.3333, 0.1772], ["C", 0.8333, 0.6667, 0.1772], ["C", 0.8333, 0.1667, 0.1772], ["Si", 1.0, 0.5, 0.2183], ["Si", 0.1667, 0.8333, 0.2183], ["Si", 0.0, 0.0, 0.2183], ["Si", 0.1667, 0.3333, 0.2183], ["Si", 0.3333, 0.6667, 0.2183], ["Si", 0.3333, 0.1667, 0.2183], ["Si", 0.5, 0.5, 0.2183], ["Si", 0.6667, 0.8333, 0.2183], ["Si", 0.5, 1.0, 0.2183], ["Si", 0.6667, 0.3333, 0.2183], ["Si", 0.8333, 0.6667, 0.2183], ["Si", 0.8333, 0.1667, 0.2183], ["C", 0.1667, 0.6667, 0.2319], ["C", 0.3333, 0.0, 0.2319], ["C", 0.1667, 0.1667, 0.2319], ["C", 0.3333, 0.5, 0.2319], ["C", 0.5, 0.8333, 0.2319], ["C", 0.5, 0.3333, 0.2319], ["C", 0.6667, 0.6667, 0.2319], ["C", 0.8333, 0.0, 0.2319], ["C", 0.6667, 0.1667, 0.2319], ["C", 0.8333, 0.5, 0.2319], ["C", 0.0, 0.8333, 0.2319], ["C", 0.0, 0.3333, 0.2319], ["H", 0.1667, 0.6667, 0.2551], ["H", 0.3333, 0.0, 0.2551], ["H", 0.1667, 0.1667, 0.2551], ["H", 0.3333, 0.5, 0.2551], ["H", 0.5, 0.8333, 0.2551], ["H", 0.5, 0.3333, 0.2551], ["H", 0.6667, 0.6667, 0.2551], ["H", 0.8333, 0.0, 0.2551], ["H", 0.6667, 0.1667, 0.2551], ["H", 0.8333, 0.5, 0.2551], ["H", 0.0, 0.8333, 0.2551], ["H", 0.0, 0.3333, 0.2551], ["La", 0.9175, 0.8846, 0.6581], ["O", 0.8349, 0.6777, 0.6289], ["O", 0.5611, 0.5373, 0.7807], ["La", 0.4383, 0.0377, 0.8221], ["O", 0.6597, 0.3273, 0.9639], ["O", 0.261, 0.0861, 0.7951], ["Ti", 0.2797, 0.0396, 0.7586], ["La", 0.0122, 0.3297, 0.6628], ["O", 0.1426, 0.1278, 0.9062], ["La", 0.2595, 0.7964, 0.6634], ["O", 0.8064, 0.1557, 0.9648], ["O", 0.1532, 0.1657, 0.6915], ["O", 0.516, 0.517, 0.9637], ["O", 0.706, 0.7025, 0.8986], ["O", 0.8306, 0.0277, 0.6837], ["O", 0.0833, 0.3584, 0.7299], ["O", 0.1084, 0.6239, 0.735], ["O", 0.4107, 0.9862, 0.7638], ["O", 0.521, 0.8562, 0.6826], ["O", 0.7002, 0.9834, 0.8158], ["La", 0.0328, 0.746, 0.8563], ["O", 0.0939, 0.9015, 0.7455], ["O", 0.6485, 0.3172, 0.6295], ["O", 0.3719, 0.6815, 0.9642], ["O", 0.6569, 0.1605, 0.6768], ["La", 0.5566, 0.0128, 0.7176], ["La", 0.8891, 0.2187, 0.805], ["La", 0.1532, 0.1374, 0.8573], ["O", 0.3178, 0.5001, 0.8985], ["La", 0.3512, 0.3373, 0.9325], ["O", 0.5008, 0.3232, 0.6804], ["La", 0.615, 0.1398, 0.9309], ["O", 0.4936, 0.9877, 0.9654], ["O", 0.7078, 0.6793, 0.684], ["La", 0.822, 0.3554, 0.8663], ["O", 0.0116, 0.7586, 0.6886], ["La", 0.2747, 0.5466, 0.8512], ["O", 0.6781, 0.2583, 0.8185], ["La", 0.5445, 0.7674, 0.7949], ["O", 0.3409, 0.3552, 0.8372], ["O", 0.9411, 0.1886, 0.853], ["La", 0.9563, 0.0886, 0.7281], ["O", 0.3348, 0.6764, 0.6288], ["La", 0.0897, 0.9123, 0.9362], ["N", 0.5004, 0.0058, 0.6322], ["La", 0.7432, 0.9095, 0.8642], ["La", 0.1562, 0.6434, 0.7871], ["O", 0.037, 0.1442, 0.779], ["N", 0.8311, 0.7091, 0.9604], ["O", 0.9243, 0.3687, 0.9107], ["O", 0.7993, 0.1854, 0.7389], ["La", 0.3051, 0.3462, 0.7863], ["La", 0.6444, 0.7621, 0.9419], ["O", 0.3528, 0.7888, 0.8174], ["La", 0.6203, 0.6508, 0.732], ["O", 0.2576, 0.9862, 0.8539], ["O", 0.3734, 0.4558, 0.7105], ["La", 0.4751, 0.6255, 0.6616], ["La", 0.7532, 0.4942, 0.7961], ["O", 0.9892, 0.506, 0.9645], ["O", 0.3139, 0.1444, 0.963], ["O", 0.884, 0.436, 0.7015], ["O", 0.0569, 0.5458, 0.8458], ["O", 0.9135, 0.4281, 0.7744], ["O", 0.186, 0.4544, 0.8022], ["Ti", 0.0039, 0.7146, 0.726], ["O", 0.3482, 0.1578, 0.63], ["N", 0.8292, 0.1506, 0.6305], ["O", 0.1427, 0.8449, 0.6284], ["N", 0.1697, 0.3511, 0.9591], ["O", 0.6743, 0.844, 0.6307], ["O", 0.7633, 0.8726, 0.756], ["Ti", 0.3397, 0.2706, 0.702], ["O", 0.9467, 0.9129, 0.8417], ["Ti", 0.2548, 0.5492, 0.7225], ["O", 0.3735, 0.0308, 0.6875], ["La", 0.967, 0.1874, 0.9285], ["O", 0.8306, 0.6273, 0.7432], ["La", 0.9451, 0.8995, 0.7909], ["O", 0.5159, 0.5015, 0.6281], ["O", 0.982, 0.0165, 0.964], ["O", 0.1689, 0.3381, 0.6301], ["La", 0.7563, 0.4935, 0.6651], ["La", 0.8114, 0.5215, 0.9314], ["O", 0.0399, 0.7036, 0.9063], ["Ti", 0.9222, 0.3817, 0.7355], ["N", 0.6242, 0.3394, 0.8955], ["La", 0.5706, 0.5002, 0.8684], ["O", 0.2382, 0.581, 0.6846], ["O", 0.1827, 0.8149, 0.9649], ["O", 0.7103, 0.9886, 0.9097], ["N", 0.3964, 0.6755, 0.7467], ["O", 0.9863, 0.4936, 0.6319], ["La", 0.1774, 0.5848, 0.933], ["O", 0.348, 0.2154, 0.7408], ["Ti", 0.6804, 0.0216, 0.6541], ["Ti", 0.4851, 0.1492, 0.6552], ["O", 0.7813, 0.549, 0.8451], ["O", 0.5426, 0.6926, 0.8426], ["O", 0.9919, 0.7163, 0.8013]]}, "structure_after_r2scan": {"lattice_angstrom": [[9.228, 5.328, 0.0], [-9.228, 5.328, 0.0], [0.0, 0.0, 46.145]], "sites_fractional": [["Si", 0.998, 0.4983, 0.5967], ["Si", 0.1656, 0.8358, 0.5942], ["Si", 0.0014, 0.0015, 0.5851], ["Si", 0.1709, 0.3385, 0.595], ["Si", 0.3338, 0.6681, 0.594], ["Si", 0.3393, 0.166, 0.5946], ["Si", 0.5022, 0.4976, 0.5928], ["Si", 0.6661, 0.8303, 0.5943], ["Si", 0.5, 0.0001, 0.5942], ["Si", 0.6652, 0.3297, 0.5941], ["Si", 0.8307, 0.6643, 0.5937], ["Si", 0.8363, 0.1651, 0.5956], ["C", 0.1642, 0.6663, 0.5815], ["C", 0.3331, 0.9989, 0.5801], ["C", 0.1708, 0.169, 0.5814], ["C", 0.3354, 0.5016, 0.5802], ["C", 0.5018, 0.834, 0.5805], ["C", 0.5007, 0.3311, 0.5795], ["C", 0.6676, 0.6671, 0.5798], ["C", 0.8324, 0.9981, 0.5798], ["C", 0.6693, 0.1656, 0.5806], ["C", 0.833, 0.4986, 0.5812], ["C", 0.9985, 0.8323, 0.5796], ["C", 0.0013, 0.3338, 0.5815], ["Si", 0.1661, 0.6661, 0.5402], ["Si", 0.3342, 0.9998, 0.5395], ["Si", 0.1684, 0.168, 0.5389], ["Si", 0.3333, 0.5006, 0.5396], ["Si", 0.5002, 0.8332, 0.5397], ["Si", 0.5003, 0.3324, 0.5393], ["Si", 0.6663, 0.6665, 0.5393], ["Si", 0.832, 0.9995, 0.5385], ["Si", 0.6673, 0.1669, 0.5399], ["Si", 0.8329, 0.499, 0.54], ["Si", 0.9994, 0.8323, 0.5383], ["Si", 1.0, 0.3343, 0.5403], ["C", 0.1667, 0.5, 0.5258], ["C", 0.3333, 0.8333, 0.5258], ["C", 0.1667, 1.0, 0.5258], ["C", 0.3333, 0.3333, 0.5258], ["C", 0.5, 0.6667, 0.5258], ["C", 0.5, 0.1667, 0.5258], ["C", 0.6667, 0.5, 0.5258], ["C", 0.8333, 0.8333, 0.5258], ["C", 0.6667, 1.0, 0.5258], ["C", 0.8333, 0.3333, 0.5258], ["C", 0.0, 0.6667, 0.5258], ["C", 0.0, 0.1667, 0.5258], ["Si", 0.1667, 0.5, 0.4847], ["Si", 0.3333, 0.8333, 0.4847], ["Si", 0.1667, 1.0, 0.4847], ["Si", 0.3333, 0.3333, 0.4847], ["Si", 0.5, 0.6667, 0.4847], ["Si", 0.5, 0.1667, 0.4847], ["Si", 0.6667, 0.5, 0.4847], ["Si", 0.8333, 0.8333, 0.4847], ["Si", 0.6667, 1.0, 0.4847], ["Si", 0.8333, 0.3333, 0.4847], ["Si", 0.0, 0.6667, 0.4847], ["Si", 0.0, 0.1667, 0.4847], ["C", 0.1667, 0.6667, 0.4711], ["C", 0.3333, 0.0, 0.4711], ["C", 0.1667, 0.1667, 0.4711], ["C", 0.3333, 0.5, 0.4711], ["C", 0.5, 0.8333, 0.4711], ["C", 0.5, 0.3333, 0.4711], ["C", 0.6667, 0.6667, 0.4711], ["C", 0.8333, 0.0, 0.4711], ["C", 0.6667, 0.1667, 0.4711], ["C", 0.8333, 0.5, 0.4711], ["C", 0.0, 0.8333, 0.4711], ["C", 0.0, 0.3333, 0.4711], ["Si", 0.1667, 0.6667, 0.4302], ["Si", 0.3333, 0.0, 0.4302], ["Si", 0.1667, 0.1667, 0.4302], ["Si", 0.3333, 0.5, 0.4302], ["Si", 0.5, 0.8333, 0.4302], ["Si", 0.5, 0.3333, 0.4302], ["Si", 0.6667, 0.6667, 0.4302], ["Si", 0.8333, 0.0, 0.4302], ["Si", 0.6667, 0.1667, 0.4302], ["Si", 0.8333, 0.5, 0.4302], ["Si", 0.0, 0.8333, 0.4302], ["Si", 0.0, 0.3333, 0.4302], ["C", 1.0, 0.5, 0.4167], ["C", 0.1667, 0.8333, 0.4167], ["C", 0.0, 0.0, 0.4167], ["C", 0.1667, 0.3333, 0.4167], ["C", 0.3333, 0.6667, 0.4167], ["C", 0.3333, 0.1667, 0.4167], ["C", 0.5, 0.5, 0.4167], ["C", 0.6667, 0.8333, 0.4167], ["C", 0.5, 1.0, 0.4167], ["C", 0.6667, 0.3333, 0.4167], ["C", 0.8333, 0.6667, 0.4167], ["C", 0.8333, 0.1667, 0.4167], ["Si", 1.0, 0.5, 0.3756], ["Si", 0.1667, 0.8333, 0.3756], ["Si", 0.0, 0.0, 0.3756], ["Si", 0.1667, 0.3333, 0.3756], ["Si", 0.3333, 0.6667, 0.3756], ["Si", 0.3333, 0.1667, 0.3756], ["Si", 0.5, 0.5, 0.3756], ["Si", 0.6667, 0.8333, 0.3756], ["Si", 0.5, 1.0, 0.3756], ["Si", 0.6667, 0.3333, 0.3756], ["Si", 0.8333, 0.6667, 0.3756], ["Si", 0.8333, 0.1667, 0.3756], ["C", 0.1667, 0.6667, 0.3619], ["C", 0.3333, 0.0, 0.3619], ["C", 0.1667, 0.1667, 0.3619], ["C", 0.3333, 0.5, 0.3619], ["C", 0.5, 0.8333, 0.3619], ["C", 0.5, 0.3333, 0.3619], ["C", 0.6667, 0.6667, 0.3619], ["C", 0.8333, 0.0, 0.3619], ["C", 0.6667, 0.1667, 0.3619], ["C", 0.8333, 0.5, 0.3619], ["C", 0.0, 0.8333, 0.3619], ["C", 0.0, 0.3333, 0.3619], ["H", 0.1667, 0.6667, 0.3388], ["H", 0.3333, 0.0, 0.3388], ["H", 0.1667, 0.1667, 0.3388], ["H", 0.3333, 0.5, 0.3388], ["H", 0.5, 0.8333, 0.3388], ["H", 0.5, 0.3333, 0.3388], ["H", 0.6667, 0.6667, 0.3388], ["H", 0.8333, 0.0, 0.3388], ["H", 0.6667, 0.1667, 0.3388], ["H", 0.8333, 0.5, 0.3388], ["H", 0.0, 0.8333, 0.3388], ["H", 0.0, 0.3333, 0.3388], ["Si", 0.9969, 0.4997, 0.9999], ["Si", 0.1719, 0.8286, 0.0004], ["Si", 0.999, 0.0022, 0.9995], ["Si", 0.166, 0.3356, 0.9966], ["Si", 0.3395, 0.6659, 0.9995], ["Si", 0.3276, 0.1596, 0.9988], ["Si", 0.4988, 0.4986, 0.9996], ["Si", 0.666, 0.8354, 0.0105], ["Si", 0.4984, 0.0002, 0.0004], ["Si", 0.6647, 0.3324, 0.9993], ["Si", 0.8378, 0.6754, 0.9971], ["Si", 0.8278, 0.1674, 0.0001], ["C", 0.1691, 0.6624, 0.0137], ["C", 0.3329, 0.9985, 0.014], ["C", 0.1651, 0.1681, 0.0126], ["C", 0.3338, 0.4985, 0.0132], ["C", 0.4989, 0.8346, 0.0149], ["C", 0.4968, 0.3307, 0.0125], ["C", 0.667, 0.6672, 0.0134], ["C", 0.8338, 0.0026, 0.0143], ["C", 0.6642, 0.1671, 0.0141], ["C", 0.8309, 0.5032, 0.0126], ["C", 0.0042, 0.8364, 0.0126], ["C", 0.998, 0.3324, 0.0127], ["Si", 0.1669, 0.6651, 0.0543], ["Si", 0.3332, 0.0004, 0.0545], ["Si", 0.1669, 0.1672, 0.0536], ["Si", 0.3321, 0.4985, 0.0539], ["Si", 0.4985, 0.8333, 0.0559], ["Si", 0.4985, 0.3321, 0.0538], ["Si", 0.6667, 0.6655, 0.0553], ["Si", 0.8346, 0.0016, 0.0557], ["Si", 0.6662, 0.1676, 0.0545], ["Si", 0.8332, 0.5009, 0.0537], ["Si", 0.0015, 0.8338, 0.0538], ["Si", 1.0, 0.3335, 0.0538], ["C", 0.1667, 0.5, 0.0681], ["C", 0.3333, 0.8333, 0.0681], ["C", 0.1667, 1.0, 0.0681], ["C", 0.3333, 0.3333, 0.0681], ["C", 0.5, 0.6667, 0.0681], ["C", 0.5, 0.1667, 0.0681], ["C", 0.6667, 0.5, 0.0681], ["C", 0.8333, 0.8333, 0.0681], ["C", 0.6667, 1.0, 0.0681], ["C", 0.8333, 0.3333, 0.0681], ["C", 0.0, 0.6667, 0.0681], ["C", 0.0, 0.1667, 0.0681], ["Si", 0.1667, 0.5, 0.1091], ["Si", 0.3333, 0.8333, 0.1091], ["Si", 0.1667, 1.0, 0.1091], ["Si", 0.3333, 0.3333, 0.1091], ["Si", 0.5, 0.6667, 0.1091], ["Si", 0.5, 0.1667, 0.1091], ["Si", 0.6667, 0.5, 0.1091], ["Si", 0.8333, 0.8333, 0.1091], ["Si", 0.6667, 1.0, 0.1091], ["Si", 0.8333, 0.3333, 0.1091], ["Si", 0.0, 0.6667, 0.1091], ["Si", 0.0, 0.1667, 0.1091], ["C", 0.1667, 0.6667, 0.1228], ["C", 0.3333, 0.0, 0.1228], ["C", 0.1667, 0.1667, 0.1228], ["C", 0.3333, 0.5, 0.1228], ["C", 0.5, 0.8333, 0.1228], ["C", 0.5, 0.3333, 0.1228], ["C", 0.6667, 0.6667, 0.1228], ["C", 0.8333, 0.0, 0.1228], ["C", 0.6667, 0.1667, 0.1228], ["C", 0.8333, 0.5, 0.1228], ["C", 0.0, 0.8333, 0.1228], ["C", 0.0, 0.3333, 0.1228], ["Si", 0.1667, 0.6667, 0.1637], ["Si", 0.3333, 0.0, 0.1637], ["Si", 0.1667, 0.1667, 0.1637], ["Si", 0.3333, 0.5, 0.1637], ["Si", 0.5, 0.8333, 0.1637], ["Si", 0.5, 0.3333, 0.1637], ["Si", 0.6667, 0.6667, 0.1637], ["Si", 0.8333, 0.0, 0.1637], ["Si", 0.6667, 0.1667, 0.1637], ["Si", 0.8333, 0.5, 0.1637], ["Si", 0.0, 0.8333, 0.1637], ["Si", 0.0, 0.3333, 0.1637], ["C", 1.0, 0.5, 0.1772], ["C", 0.1667, 0.8333, 0.1772], ["C", 0.0, 0.0, 0.1772], ["C", 0.1667, 0.3333, 0.1772], ["C", 0.3333, 0.6667, 0.1772], ["C", 0.3333, 0.1667, 0.1772], ["C", 0.5, 0.5, 0.1772], ["C", 0.6667, 0.8333, 0.1772], ["C", 0.5, 1.0, 0.1772], ["C", 0.6667, 0.3333, 0.1772], ["C", 0.8333, 0.6667, 0.1772], ["C", 0.8333, 0.1667, 0.1772], ["Si", 1.0, 0.5, 0.2183], ["Si", 0.1667, 0.8333, 0.2183], ["Si", 0.0, 0.0, 0.2183], ["Si", 0.1667, 0.3333, 0.2183], ["Si", 0.3333, 0.6667, 0.2183], ["Si", 0.3333, 0.1667, 0.2183], ["Si", 0.5, 0.5, 0.2183], ["Si", 0.6667, 0.8333, 0.2183], ["Si", 0.5, 1.0, 0.2183], ["Si", 0.6667, 0.3333, 0.2183], ["Si", 0.8333, 0.6667, 0.2183], ["Si", 0.8333, 0.1667, 0.2183], ["C", 0.1667, 0.6667, 0.2319], ["C", 0.3333, 0.0, 0.2319], ["C", 0.1667, 0.1667, 0.2319], ["C", 0.3333, 0.5, 0.2319], ["C", 0.5, 0.8333, 0.2319], ["C", 0.5, 0.3333, 0.2319], ["C", 0.6667, 0.6667, 0.2319], ["C", 0.8333, 0.0, 0.2319], ["C", 0.6667, 0.1667, 0.2319], ["C", 0.8333, 0.5, 0.2319], ["C", 0.0, 0.8333, 0.2319], ["C", 0.0, 0.3333, 0.2319], ["H", 0.1667, 0.6667, 0.2551], ["H", 0.3333, 0.0, 0.2551], ["H", 0.1667, 0.1667, 0.2551], ["H", 0.3333, 0.5, 0.2551], ["H", 0.5, 0.8333, 0.2551], ["H", 0.5, 0.3333, 0.2551], ["H", 0.6667, 0.6667, 0.2551], ["H", 0.8333, 0.0, 0.2551], ["H", 0.6667, 0.1667, 0.2551], ["H", 0.8333, 0.5, 0.2551], ["H", 0.0, 0.8333, 0.2551], ["H", 0.0, 0.3333, 0.2551], ["La", 0.8976, 0.8752, 0.6588], ["O", 0.8378, 0.6747, 0.6288], ["O", 0.5758, 0.5209, 0.7807], ["La", 0.4377, 0.0346, 0.8237], ["O", 0.6617, 0.3237, 0.9638], ["O", 0.2799, 0.0657, 0.7919], ["Ti", 0.3004, 0.0242, 0.755], ["La", 0.0207, 0.3161, 0.6632], ["O", 0.1443, 0.12, 0.9065], ["La", 0.2708, 0.8027, 0.6633], ["O", 0.8089, 0.1496, 0.9652], ["O", 0.1655, 0.1797, 0.6875], ["O", 0.5149, 0.5117, 0.9642], ["O", 0.7017, 0.6738, 0.9009], ["O", 0.8397, 0.0182, 0.6903], ["O", 0.1168, 0.3559, 0.734], ["O", 0.1295, 0.6109, 0.737], ["O", 0.4451, 0.9896, 0.7583], ["O", 0.5302, 0.8572, 0.6788], ["O", 0.745, 0.9344, 0.8104], ["La", 0.0422, 0.7322, 0.8564], ["O", 0.1112, 0.879, 0.7455], ["O", 0.6569, 0.3199, 0.6296], ["O", 0.3714, 0.6785, 0.9647], ["O", 0.6536, 0.1478, 0.6777], ["La", 0.6084, 0.9835, 0.7201], ["La", 0.8723, 0.1814, 0.8016], ["La", 0.1481, 0.1236, 0.8574], ["O", 0.3103, 0.4867, 0.8996], ["La", 0.3533, 0.3322, 0.9329], ["O", 0.5246, 0.3362, 0.6796], ["La", 0.6235, 0.133, 0.9311], ["O", 0.4955, 0.9864, 0.9656], ["O", 0.7204, 0.6778, 0.6829], ["La", 0.8421, 0.3407, 0.8656], ["O", 0.0176, 0.7373, 0.6888], ["La", 0.2944, 0.5347, 0.8512], ["O", 0.6857, 0.2335, 0.8184], ["La", 0.538, 0.7346, 0.7932], ["O", 0.3441, 0.3328, 0.8374], ["O", 0.9308, 0.1682, 0.8522], ["La", 0.9948, 0.0853, 0.7286], ["O", 0.3376, 0.6761, 0.6291], ["La", 0.0914, 0.9039, 0.936], ["N", 0.5001, 0.0066, 0.6316], ["La", 0.7455, 0.8872, 0.8634], ["La", 0.1646, 0.6393, 0.7896], ["O", 0.0582, 0.1385, 0.7842], ["N", 0.8342, 0.701, 0.9607], ["O", 0.9316, 0.3605, 0.911], ["O", 0.834, 0.1763, 0.7439], ["La", 0.3162, 0.3261, 0.785], ["La", 0.6577, 0.7556, 0.9424], ["O", 0.3752, 0.8012, 0.8174], ["La", 0.6422, 0.6319, 0.7305], ["O", 0.2535, 0.9743, 0.8552], ["O", 0.3899, 0.447, 0.7104], ["La", 0.4761, 0.6147, 0.6609], ["La", 0.7663, 0.4764, 0.7956], ["O", 0.991, 0.5038, 0.9647], ["O", 0.3128, 0.1413, 0.9634], ["O", 0.9097, 0.4158, 0.7023], ["O", 0.0789, 0.5357, 0.8421], ["O", 0.9377, 0.4164, 0.777], ["O", 0.2854, 0.5114, 0.7984], ["Ti", 0.0188, 0.6948, 0.726], ["O", 0.3546, 0.1644, 0.6298], ["N", 0.8389, 0.1401, 0.6321], ["O", 0.1497, 0.846, 0.6289], ["N", 0.1704, 0.3453, 0.9594], ["O", 0.675, 0.8382, 0.6303], ["O", 0.7963, 0.8595, 0.7517], ["Ti", 0.3497, 0.2572, 0.6994], ["O", 0.951, 0.8908, 0.8452], ["Ti", 0.2848, 0.5538, 0.7225], ["O", 0.3646, 0.0575, 0.6862], ["La", 0.9707, 0.1769, 0.9292], ["O", 0.8438, 0.5928, 0.7423], ["La", 0.9491, 0.8882, 0.7917], ["O", 0.5144, 0.4969, 0.6273], ["O", 0.9792, 0.0053, 0.9642], ["O", 0.1808, 0.3428, 0.6299], ["La", 0.786, 0.493, 0.6646], ["La", 0.8149, 0.5135, 0.9309], ["O", 0.0471, 0.6937, 0.9064], ["Ti", 0.9548, 0.3753, 0.7373], ["N", 0.633, 0.3209, 0.8952], ["La", 0.581, 0.4754, 0.8678], ["O", 0.2523, 0.5816, 0.6856], ["O", 0.1835, 0.8144, 0.9655], ["O", 0.7183, 0.9732, 0.9097], ["N", 0.4462, 0.699, 0.7399], ["O", 0.9863, 0.4885, 0.6325], ["La", 0.1802, 0.5735, 0.9332], ["O", 0.3355, 0.1982, 0.739], ["Ti", 0.6609, 0.0171, 0.6519], ["Ti", 0.4889, 0.1624, 0.6556], ["O", 0.7917, 0.5274, 0.8455], ["O", 0.5478, 0.6764, 0.8441], ["O", 0.9919, 0.7004, 0.8024]]}, "definitions": "The barrier for holes is the channel's valence edge less the insulator's, and that for electrons is the insulator's conduction edge less the channel's. By our own rule, the glass's valence edge passes over one filled level for every 20 anions, which in oxides usually puts it 0.2 to 0.7 eV under the highest, and with nitrogen can put it further. Its conduction edge passes over up to as many empty levels that are spread over fewer than ten atoms.", "run_times": ["r²SCAN and HSE06 on the channel's crystal (8 atoms): 8 s on 16 vCPUs (Intel Xeon).", "melt, quench and vibrations of the glass with PET-MAD, 6 runs (101 atoms): 1,390 to 2,125 s each on 4 vCPUs (AMD EPYC).", "r²SCAN relaxation of the glass in the DFT code, 6 runs (101 atoms): 418 to 1,112 s each on 16 vCPUs (AMD EPYC, Intel Xeon).", "levels of the glass in the DFT code, once with HSE06 and twice with dielectric-dependent PBE0, 6 runs (101 atoms): 565 to 717 s each on 16 vCPUs (Intel Xeon).", "melt and quench of the insulator on the channel with PET-MAD, 10 runs (268 atoms): 666 to 2,121 s each on 16 vCPUs (AMD EPYC, Intel Xeon).", "r²SCAN relaxation of the stack in the DFT code, 10 runs (364 atoms): 307 to 1,078 s each on 16 vCPUs (Intel Xeon)."]}